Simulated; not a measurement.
{"formula": "Sr(NO3)2", "space_group": "Pa-3", "property": "relaxed structure and ground state", "method": {"name": "LDA", "program": "dft", "in_general": "The crystal is relaxed with density functional theory in a plane-wave PAW code, using LDA, the local density approximation, with spin. DFT starts from a learned potential's guess (PET-MAD or PET-OMat) where that lies near the starting structure, and from the starting structure too where the guess goes far. A few collinear magnetic orders are tried wherever a moment survives, and the relaxation keeps the starting symmetry unless such an order lowers it. All this is at 0 K, for perfectly ordered crystals, without zero-point energy, spin–orbit coupling, a Hubbard U or long-range dispersion forces.", "caveats": ["Its PAW files were made for PBE, and in tests two programs' LDA formation energies typically differed by 0.01 eV per atom, and by 0.02 in oxides."]}, "structure": {"cell": {"a": 7.557}, "sites": [["Sr", "4a", 0, 0, 0], ["N", "8c", 0.3395, 0.3395, 0.3395], ["O", "24d", 0.0262, 0.7319, 0.7762]], "relaxed_in": "LDA", "starting_structure": "a measured one from the Crystallography Open Database", "before_relaxation": {"space_group": "Pa-3", "cell": {"a": 7.781}, "sites": [["Sr", "4a", 0, 0, 0], ["N", "8c", 0.3451, 0.3451, 0.3451], ["O", "24d", 0.0246, 0.7262, 0.785]]}}, "values": {"volume_Å3_per_atom": 11.99, "density_g_per_cm3": 3.26, "formation_energy_eV_per_atom": -1.494, "band_gap_eV": 3.88, "least_direct_gap_eV": 3.88, "magnetic_order": "none"}, "measured": ["Measured at an unlisted temperature: a = 7.781 Å (Nowotny and Heger, Acta Crystallographica C, 1983; COD 9011344). The relaxed volume is 8.4% smaller. In the measured cell, the relaxed fractional coordinates put every atom within 0.09 Å of its measured place."], "notes_on_the_results": {"notes": ["Relaxed Sr(NO₃)₂: space group Pa-3, 36 atoms in the primitive cell, 11.99 Å³ per atom, 3.26 g/cm³", "Neighbours: Sr has 12 O (6 at 2.65 and 6 at 2.73 Å) [distorted SrO₁₂ cuboctahedron]. N has 3 O at 1.24 Å. O has 1 N at 1.24 Å and 2 Sr at 2.65 and 2.73 Å.", "Formation energy: −1.494 eV per atom, from fcc Sr (space group Fm-3m), N₂ molecules and O₂ molecules.", "Magnetism: no moments survive from a start with parallel spins.", "Band gap (LDA): 3.88 eV, direct, at Γ."]}, "run_times": {"this_calculation": ["The learned potential PET-MAD, first guess at the structure, which DFT may not use (36 atoms): 12 s on 4 vCPUs (Intel Xeon).", "LDA single point, 2 runs (36 atoms): 7 s (5×5×5 k-mesh) and 11 s (3×3×3 k-mesh, spin-polarised) on 4 vCPUs (AMD EPYC).", "LDA relaxation (36 atoms, 3×3×3 k-mesh, 8 steps): 28 s on 4 vCPUs (AMD EPYC).", "LDA single point with band energies, 2 runs (36 atoms, 3×3×3 k-mesh): 6 s (bands at 2 k-points) and 11 s (bands at 15 k-points) on 4 vCPUs (AMD EPYC).", "Together these used 5.0 vCPU-minutes."]}}